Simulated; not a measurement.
{"formula": "NiVTe2", "space_group": "Pmna", "property": "relaxed structure and formation energy", "method": {"name": "r²SCAN+rVV10", "program": "dft", "known_error": "On layered crystals in our tests, it missed measured formation enthalpies by 0.08 eV per atom and volumes by 1.9% on average. Its competing phases and elements may have used any of our builds. Put on one zero, their energies agreed within 0.13 meV per atom in nine of ten, but about one magnetic run in fifty ended in another state."}, "notes": ["A learned potential took the relaxation's first steps, and DFT finished it. No distortion of lower symmetry was looked for, except any that an order of spins or orbitals brings, so the crystal may be unstable against one.", "The values with spin–orbit coupling rest on a further run, with no atom moved and the spins started along c. All the others leave it out.", "The hull is built from a list of measured and predicted phases of these elements, in the same method. Most of those were relaxed by a learned potential and then loosely by DFT, which in a few left the potential's cell as it was.", "In our tests the cohesive energies of 22 transition metals missed by 0.4 eV per atom on average, and a compound carries its elements' errors in proportion.", "The states at the Fermi level are averaged over about 0.1 eV.", "A label such as Te1 counts that element's sites, in the structure's order.", "The formation energy is relative to ferromagnetic fcc Ni, bcc V and trigonal Te.", "Our list of phases has no other structure of this formula, so none was compared.", "r²SCAN+rVV10 can give a metal moments that are too large, or that the real one lacks, and can choose the wrong order."], "caution": "Some of these results are doubtful; see the notes after them.", "structure": {"cell": {"a": 7.852, "b": 7.274, "c": 6.132}, "sites": [["Ni", "4h", 0, 0.1204, 0.151], ["V", "4e", 0.2871, 0, 0], ["Te", "4g", 0.25, 0.3144, 0.25], ["Te", "4h", 0, 0.2117, 0.7521]], "relaxed_in": "r²SCAN+rVV10", "before_relaxation": {"source": "a calculated one, made by putting other elements into a structure from the Materials Project or the Crystallography Open Database and relaxing it with the learned potential PET-OMat", "space_group": "Pmna", "cell": {"a": 7.82, "b": 7.413, "c": 6.152}, "sites": [["Ni", "4h", 0, 0.1156, 0.1425], ["V", "4e", 0.292, 0, 0], ["Te", "4g", 0.25, 0.307, 0.25], ["Te", "4h", 0, 0.2108, 0.7363]]}}, "values": {"formation_energy_eV_per_atom": -0.408, "energy_above_hull_meV_per_atom": 13, "cohesive_energy_eV_per_atom": 4.12, "band_gap_eV": 0.0, "states_at_fermi_level_per_eV_per_atom": 0.2, "unenhanced_sommerfeld_coefficient_mJ_per_K2_per_mol_of_atoms": 0.48, "density_g_per_cm3": 6.92, "volume_Å3_per_atom": 21.89, "magnetic_order": "antiferromagnetic", "kind_of_order_is_decided_in_this_method": true, "net_moment_μB_per_formula_unit": 0.0, "formation_energy_with_spin_orbit_eV_per_atom": -0.401, "band_gap_with_spin_orbit_eV": 0.0, "states_at_fermi_level_with_spin_orbit_per_eV_per_atom": 0.22, "dimensions_of_bonding": 2, "is_polar": false, "nearest_neighbours_Å": {"Ni–Te": 2.49, "Ni–V": 2.59}, "neighbours": {"Ni": "4 Te (3 at 2.49 and 1 at 2.53 Å), 1 Ni at 2.55 Å and 4 V (2 at 2.59 and 2 at 2.85 Å)", "V": "4 Ni (2 at 2.59 and 2 at 2.85 Å), 6 Te (2 at 2.75, 2 at 2.77 and 2 at 3.12 Å) and 3 V (2 at 3.12 and 1 at 3.34 Å) [VTe₆ octahedron, uneven bonds, angles 78 to 105°]", "Te1": "2 Ni at 2.49 Å (111° apart) and 2 V at 2.77 Å", "Te2": "2 Ni at 2.49 and 2.53 Å and 4 V (2 at 2.75 and 2 at 3.12 Å)"}, "lowest_mixture_of_other_formulas": [{"formula": "NiTe", "space_group": "R3m", "share_of_atoms": 0.5, "formation_energy_eV_per_atom": -0.208, "structure_is_by_analogy": true}, {"formula": "VTe", "space_group": "P6_3/mmc", "share_of_atoms": 0.5, "formation_energy_eV_per_atom": -0.633, "structure_is_from": "the Materials Project"}], "energy_above_that_mixture_meV_per_atom": 13}, "notes_on_the_results": {"notes": ["Through its 4 Te, Ni shares faces with 2 V, edges with 1 Ni and 2 V, and corners with 2 Ni (Ni–Te–Ni 111°) and 2 V. Through its 6 Te, V shares faces with 2 Ni and 2 V, edges with 2 Ni and 2 V, and corners with 2 Ni and 4 V (V–Te–V 116°).", "The strongest bonds, judged by their lengths, form layers, and the shortest contact between those is Te–Te at 3.97 Å.", "The relaxed crystal is itself among the listed phases, one built by analogy with a form of TaNiTe₂.", "A non-collinear magnetic order, of which none was calculated, is likely to be lower.", "Against the structure on which the magnetic orders were first compared, the lowest one's relaxation strains the crystal by up to 1.3% and shifts atoms by up to 0.08 Å.", "It has no gap, as the valence and conduction bands overlap, by at least 0.22 eV.", "With spin–orbit coupling it has no gap, as the valence and conduction bands overlap by at least 0.16 eV. Without it there is none, as they overlap by at least 0.22 eV. The two overlaps come from different k-points, so a change in them needn't all be the coupling's."]}, "run_times": {"relaxation_and_ground_state": ["r²SCAN+rVV10 single point, 41 runs: from 20 s (16 atoms, 36 k-points, spin-polarised) to 3.5 min (16 atoms, 128 k-points, spin-polarised, light settings) on 4 vCPUs, summing to 74 min.", "r²SCAN+rVV10 single point, 5 runs (spin-polarised, light settings): from 13 s to 76 s (both of those: 16 atoms, 128 k-points) on 16 vCPUs, summing to 3.6 min.", "r²SCAN+rVV10 single point, 6 runs (spin-polarised, light settings): from 4 s to 4 s (both of those: 16 atoms, 128 k-points) on one H100 GPU, summing to 24 s.", "r²SCAN+rVV10 relaxation, 3 runs (16 atoms, spin-polarised): from 39 s (280 k-points, 3 steps) to 61 s (120 k-points, 7 steps) on 16 vCPUs (AMD EPYC), summing to 2.4 min.", "r²SCAN+rVV10 relaxation (16 atoms, 240 k-points, spin-polarised, 3 steps): 6 s on one H100 GPU.", "r²SCAN+rVV10 single point with band energies, 2 runs (16 atoms, 240 k-points, spin-polarised): 45 s (bands at 14 k-points) and 63 s (bands at 116 k-points) on 16 vCPUs (AMD EPYC).", "r²SCAN+rVV10 single point with density of states (16 atoms, 54 k-points, 432-point k-mesh for the density of states, spin-polarised): 42 s on 16 vCPUs (AMD EPYC).", "r²SCAN+rVV10+SOC single point with density of states (16 atoms, 54 k-points, 432-point k-mesh for the density of states): 8 s on one H100 GPU.", "r²SCAN+rVV10+SOC single point with band energies (16 atoms, 54 k-points, bands at 14 k-points): 55 s on 16 vCPUs (AMD EPYC).", "Together these used 7.4 vCPU-hours and 38 s of an H100."]}}